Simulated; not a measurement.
{"formula": "SrLaScO4", "space_group": "Cmc2_1", "property": "electronic permittivity and Born charges", "method": {"name": "HSE06 perturbation theory, with the ions held, on the structure from r²SCAN", "program": "dft", "known_error": "In our tests of HSE06 on 19 crystals without moments, the electronic permittivity was typically 2% from the measured one, and at worst 35% too low."}, "notes": ["The indices and the reflectance, at normal incidence, hold well below the gap and above the vibrations, and the polarisability is by Clausius and Mossotti's relation. A single permittivity is a mean over directions, and the single index and the reflectance follow from the mean electronic permittivity. The principal indices are listed lowest first, and the birefringence is their spread.", "Tensors have x along a and y in the plane of a and b, and a Born tensor is that of the atom at its site's listed position, with a row for each direction of the field. An element's sites are numbered in the structure's order.", "The remaining notes are on the crystal's structure and ground state.", "The gap in r²SCAN is typically 20 to 30% too narrow, by our tests."], "caution": "Some of these results are doubtful; see the notes after them.", "structure": {"cell": {"a": 5.686, "b": 12.434, "c": 5.841}, "sites": [["Sr", "4a", 0, 0.1052, 0], ["La", "4a", 0, 0.3916, 0.0285], ["Sc", "4a", 0, 0.2463, 0.5162], ["O", "4a", 0, 0.0832, 0.5735], ["O", "4a", 0, 0.4274, 0.4333], ["O", "8b", 0.2462, 0.2704, 0.7685]], "relaxed_in": "r²SCAN", "starting_structure": "a calculated one from the Materials Project"}, "values": {"electronic_permittivity": 3.95, "refractive_index": 1.99, "principal_refractive_indices": [1.966, 1.997, 2.002], "birefringence": 0.037, "reflectance_below_the_gap": 0.109, "electronic_polarisability_Å3_per_formula_unit": 12.2, "electronic_permittivity_tensor": [[3.86, 0, 0], [0, 4.01, 0], [0, 0, 3.99]], "born_charges_e": [{"site": "Sr", "mean": 2.43, "tensor": [[2.21, 0, 0], [0, 2.66, -0.03], [0, 0.07, 2.44]]}, {"site": "La", "mean": 4.06, "tensor": [[3.7, 0, 0], [0, 4.41, 0.25], [0, -0.11, 4.06]]}, {"site": "Sc", "mean": 3.83, "tensor": [[3.86, 0, 0], [0, 3.51, -0.14], [0, 0.01, 4.11]]}, {"site": "O1", "mean": -2.46, "tensor": [[-2.39, 0, 0], [0, -3.04, 0.01], [0, -0.02, -1.95]]}, {"site": "O2", "mean": -2.63, "tensor": [[-1.74, 0, 0], [0, -3.46, -0.52], [0, -0.44, -2.68]]}, {"site": "O3", "mean": -2.61, "tensor": [[-2.82, 0.18, -0.54], [0.18, -2.04, -0.3], [-0.52, -0.28, -2.99]]}]}, "ground_state": {"method": "r²SCAN", "program": "dft", "energy_above_hull_meV_per_atom": 33, "magnetic_order": "none"}, "notes_on_the_results": {"notes": ["The structure's stability wasn't tested in HSE06. In r²SCAN a vibration at Γ is imaginary, at 117i cm⁻¹."]}, "run_times": {"this_property": ["HSE06 single point (14 atoms, 3×3×3 k-mesh): 15 s on 16 vCPUs (Intel Xeon).", "HSE06 DFPT permittivity and Born charges with their ground state (14 atoms, 3×3×3 k-mesh, further k-points of its own for the field's response): 34 s on 16 vCPUs (AMD EPYC).", "Together these used 13 vCPU-minutes."]}}